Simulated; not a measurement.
{"material": "amorphous SiO₂/largely crystalline HfO₂ with an oxide layer of 75% Pm and 25% Mg", "family": "dipole layers between amorphous silica and largely crystalline hafnia", "design": {"dopant": "Pm", "codopant": "Mg", "share": 25}, "added_cations_1e14_per_cm2": {"Mg": 1.81, "Pm": 5.44}, "method": "Learned potentials made this structure. NEP89 quenched the two films, and PET-MAD relaxed them, and then, with every mass set to 25 u, melted the middle of the stack at 5000 K, held it at 3200 K for 4.5 ps, cooled it to 1400 K in 9 ps and then to 100 K, and relaxed it. r²SCAN in our DFT code at 500 eV (PAW, Γ point, dipole correction) then relaxed it for up to 12 steps, towards 0.12 eV/Å. Atoms tagged 0 stayed where the potentials put them, and those tagged 2 moved as one body. The undoped stacks' and crystalline oxides' values were calculated beforehand in our DFT code, with the same PAW files. A threshold shift is the vacuum step of a blank, which is the same stack with a layer of HfO₂, less this stack's. The learned potential is poor for open 4f shells, so it melted La in place of Pm, and only the DFT relaxation tells the two apart. There Pm is trivalent, with its 4f electrons held in the core, so their levels are left out of the gap.", "check_against_measurements": "This method missed its check: for six elements, differences between mean shifts were 0.32 V off, where 0.25 was allowed and predicting no change gives 0.44. That supports a large change's direction, and not its size. The other quantities are unchecked. No measured shift was compared for Pm.", "limits": "There is no silicon channel, gate metal or fixed charge, and the layer was put at the interface by hand. The potentials have no explicit long-range electrostatics. PET-MAD's energies favour large dipoles more than r²SCAN's do, so it probably exaggerates differences between layers. The slab's free faces can set its gap. The melt's height is fixed by an assumed volume for each oxide, which the added thickness mostly repeats.", "note": "This is one small glass. Its step scatters from glass to glass by 0.6 to 1.2 V, depending on the layer, so only the mean of many is a prediction. A state's shares are as our DFT code divides it among the atoms, and another division would give other shares.", "caution": "Some of these results are doubtful; see the notes after them.", "zero_of_the_shifts": "The blank only adds HfO₂ to HfO₂, which should shift nothing, yet its vacuum step lies 0.26 ± 0.05 V from that of the stack with no layer, for an unknown cause. So the zero of these shifts is unsure by about that much, and those from the blank were mostly more negative than the measured ones.", "threshold_shift_of_all_cells_V": {"mean": -0.619, "standard_error": 0.078, "cells": 128, "mean_from_the_stack_with_no_layer": -0.355}, "r2SCAN": {"vacuum_step_hafnia_less_silica_eV": -0.069, "slab_gap_eV": 3.453, "highest_filled_state_shares": {"Si": 0.0, "O": 0.95, "Hf": 0.05, "Pm": 0.0, "Mg": 0.0}, "lowest_empty_state_shares": {"Si": 0.4, "O": 0.56, "Hf": 0.0, "Pm": 0.04, "Mg": 0.0}, "threshold_shift_V": -1.324, "largest_force_left_eV_per_angstrom": 0.422, "dopants": {"Mg": {"effective_coordination_number": 4.35, "oxygen_bond_angstrom": 2.008, "share_of_its_oxygens_on_Si": 0.43, "share_of_its_oxygens_on_Hf": 0.86}, "Pm": {"effective_coordination_number": 4.97, "oxygen_bond_angstrom": 2.354, "share_of_its_oxygens_on_Si": 0.62, "share_of_its_oxygens_on_Hf": 0.58}}, "Si_O_Si_bridges": 37, "oxygens_on_one_Si": 21, "O_O_bonds": 0}, "structure_from_the_learned_potentials": {"cell_angstrom": [10.5, 10.5, 29.0], "elements": "Si O O O O O O O O O Si Si O Si O O O O O Si O O Si Si Si O O Si O O O O O Si Si Si Si O O O Si O Si O O Si O Si O O O O O O O Si Si O O Si O Si Si O O Si O O O O O Si Hf Hf O Hf Hf O O O Hf O Hf O O O O O O O O O O O Hf Hf O O O O O O O O O O O Hf O O O Hf O Hf Hf O Hf O O Hf O Hf Hf O O Hf O O Hf O O Hf Hf O Hf O O O Hf O Hf O O Hf O Pm Mg Mg O O O O Pm O O Pm O Pm Pm O O Pm O", "tags": "0100100000001111101000011001101000111101010101101010101100100110000111101112121222122222222111221122211212211212121112121222111221112121111212211111111111111111111", "positions_angstrom": [[1.001, 0.464, 6.229], [0.262, 10.001, 10.517], [0.733, 9.462, 5.603], [10.414, 1.648, 5.888], [9.304, 2.486, 18.002], [9.079, 9.995, 8.566], [3.467, 5.588, 7.442], [7.79, 6.24, 5.241], [2.524, 7.428, 5.616], [0.857, 7.606, 7.554], [3.625, 1.691, 6.693], [9.263, 5.832, 5.824], [8.401, 3.85, 13.825], [3.358, 0.661, 11.547], [7.744, 5.694, 15.603], [7.948, 6.402, 13.072], [9.021, 8.744, 12.52], [1.061, 4.887, 7.791], [3.936, 4.06, 12.091], [0.24, 6.236, 8.184], [2.949, 3.075, 7.18], [9.174, 3.035, 7.921], [0.988, 7.881, 5.952], [9.29, 7.3, 13.227], [2.748, 3.617, 11.117], [4.939, 6.402, 5.293], [7.831, 2.153, 5.863], [9.463, 0.907, 17.612], [0.302, 6.291, 9.82], [4.55, 7.909, 7.373], [5.973, 4.781, 13.847], [6.599, 3.22, 7.921], [0.977, 0.293, 7.835], [2.572, 4.368, 8.054], [7.526, 5.188, 14.099], [10.433, 0.211, 9.058], [1.049, 6.064, 11.28], [7.46, 9.02, 10.406], [10.41, 6.859, 5.231], [6.401, 9.544, 12.696], [3.802, 6.824, 6.408], [7.864, 3.74, 10.382], [9.294, 2.764, 6.297], [1.324, 4.413, 11.611], [5.089, 1.95, 6.025], [7.78, 9.584, 11.886], [2.895, 4.153, 9.598], [7.906, 3.385, 8.898], [4.492, 1.204, 12.551], [3.947, 0.714, 7.926], [2.656, 9.901, 12.263], [9.305, 6.053, 7.448], [10.044, 1.63, 9.853], [6.349, 5.993, 7.403], [4.573, 8.639, 14.607], [7.307, 5.324, 18.9], [7.565, 9.588, 8.897], [6.233, 4.165, 5.466], [2.451, 6.817, 11.474], [6.339, 5.727, 5.796], [6.504, 0.295, 8.671], [5.009, 0.823, 9.187], [10.011, 0.796, 11.283], [2.498, 0.951, 5.781], [7.126, 8.416, 7.878], [6.422, 2.822, 6.334], [9.533, 4.225, 5.572], [8.325, 0.703, 16.444], [5.475, 7.254, 9.664], [8.711, 0.038, 18.799], [4.187, 10.341, 10.296], [5.906, 7.376, 8.108], [1.667, 10.004, 18.986], [9.102, 6.831, 16.578], [3.893, 3.293, 19.43], [8.89, 6.951, 23.34], [8.908, 8.521, 19.45], [1.886, 8.205, 21.756], [3.881, 9.81, 20.072], [1.889, 0.231, 21.95], [3.639, 9.618, 22.239], [5.389, 8.206, 21.758], [6.913, 10.068, 17.649], [0.142, 5.801, 23.763], [3.639, 2.994, 23.71], [8.889, 5.479, 21.954], [0.139, 8.241, 23.712], [5.387, 2.955, 21.754], [7.135, 2.993, 23.71], [7.138, 8.244, 23.715], [3.64, 0.554, 23.764], [2.168, 1.327, 19.663], [2.096, 5.247, 18.604], [8.412, 0.582, 11.666], [3.639, 4.366, 22.239], [0.139, 9.616, 22.242], [2.005, 8.336, 15.729], [1.472, 2.963, 17.569], [0.14, 2.993, 23.708], [7.138, 0.554, 23.769], [1.889, 2.956, 21.754], [6.995, 9.312, 19.969], [0.033, 3.989, 20.004], [3.64, 5.804, 23.766], [7.167, 6.844, 19.509], [8.888, 8.206, 21.758], [5.391, 0.23, 21.95], [1.686, 6.839, 17.328], [8.712, 5.338, 18.066], [5.388, 5.48, 21.951], [5.296, 8.755, 17.807], [7.138, 9.616, 22.244], [3.269, 0.38, 15.052], [1.89, 6.951, 23.338], [4.301, 1.196, 19.305], [0.135, 9.427, 20.127], [5.225, 0.054, 14.113], [8.888, 0.229, 21.955], [6.072, 1.306, 18.434], [5.39, 1.701, 23.338], [0.802, 1.514, 15.165], [8.889, 1.702, 23.339], [5.388, 6.951, 23.34], [7.137, 5.805, 23.764], [2.276, 3.59, 14.652], [5.347, 7.989, 19.673], [3.513, 6.131, 16.552], [0.14, 0.554, 23.765], [1.89, 1.703, 23.337], [4.468, 6.293, 19.408], [2.622, 8.468, 18.153], [3.797, 9.218, 16.403], [7.138, 4.367, 22.239], [5.738, 0.071, 16.066], [0.14, 4.367, 22.238], [7.343, 4.219, 20.074], [4.277, 3.368, 16.394], [3.388, 0.564, 17.598], [1.822, 3.293, 19.534], [1.892, 5.481, 21.948], [2.53, 2.12, 16.093], [3.635, 8.245, 23.709], [8.888, 2.955, 21.756], [4.155, 4.894, 18.058], [0.288, 5.642, 16.368], [1.166, 9.921, 14.229], [8.821, 2.973, 19.848], [10.342, 4.231, 17.759], [9.666, 7.671, 14.748], [0.001, 6.495, 12.468], [8.067, 8.363, 17.471], [2.492, 1.98, 11.079], [3.779, 5.177, 14.463], [6.324, 1.805, 14.183], [5.244, 2.153, 10.015], [4.361, 8.081, 11.372], [6.183, 4.787, 17.832], [6.13, 2.929, 12.1], [0.178, 3.244, 13.792], [0.224, 1.264, 12.605], [10.379, 7.579, 18.166], [6.617, 2.642, 16.24], [0.448, 0.235, 17.544]]}, "structure_after_r2SCAN": {"cell_angstrom": [10.5, 10.5, 29.0], "elements": "Si O O O O O O O O O Si Si O Si O O O O O Si O O Si Si Si O O Si O O O O O Si Si Si Si O O O Si O Si O O Si O Si O O O O O O O Si Si O O Si O Si Si O O Si O O O O O Si Hf Hf O Hf Hf O O O Hf O Hf O O O O O O O O O O O Hf Hf O O O O O O O O O O O Hf O O O Hf O Hf Hf O Hf O O Hf O Hf Hf O O Hf O O Hf O O Hf Hf O Hf O O O Hf O Hf O O Hf O Pm Mg Mg O O O O Pm O O Pm O Pm Pm O O Pm O", "tags": "0100100000001111101000011001101000111101010101101010101100100110000111101112121222122222222111221122211212211212121112121222111221112121111212211111111111111111111", "positions_angstrom": [[1.001, 0.464, 6.229], [0.296, 9.943, 10.498], [0.733, 9.462, 5.603], [10.414, 1.648, 5.888], [9.674, 2.397, 17.734], [9.079, 9.995, 8.566], [3.467, 5.588, 7.442], [7.79, 6.24, 5.241], [2.524, 7.428, 5.616], [0.857, 7.606, 7.554], [3.625, 1.691, 6.693], [9.263, 5.832, 5.824], [8.739, 3.733, 14.484], [3.402, 0.69, 11.567], [7.831, 6.028, 15.526], [8.546, 6.042, 13.031], [8.976, 8.642, 12.516], [1.061, 4.887, 7.791], [4.084, 4.072, 12.048], [0.24, 6.236, 8.184], [2.949, 3.075, 7.18], [9.174, 3.035, 7.921], [0.988, 7.881, 5.952], [9.587, 7.292, 13.185], [2.829, 3.657, 11.13], [4.939, 6.402, 5.293], [7.831, 2.153, 5.863], [9.866, 0.806, 17.419], [0.319, 6.275, 9.812], [4.55, 7.909, 7.373], [6.389, 4.635, 13.716], [6.599, 3.22, 7.921], [0.977, 0.293, 7.835], [2.572, 4.368, 8.054], [7.868, 5.102, 14.223], [10.443, 0.187, 9.067], [1.243, 6.132, 11.182], [7.546, 8.926, 10.35], [10.41, 6.859, 5.231], [6.377, 9.502, 12.495], [3.802, 6.824, 6.408], [7.845, 3.682, 10.39], [9.294, 2.764, 6.297], [1.449, 4.496, 11.648], [5.089, 1.95, 6.025], [7.82, 9.511, 11.818], [2.922, 4.121, 9.584], [7.906, 3.385, 8.898], [4.563, 1.238, 12.531], [3.947, 0.714, 7.926], [2.722, 9.91, 12.273], [9.305, 6.053, 7.448], [10.1, 1.601, 9.879], [6.349, 5.993, 7.403], [4.865, 8.602, 14.472], [7.672, 5.158, 18.648], [7.565, 9.588, 8.897], [6.233, 4.165, 5.466], [2.687, 6.796, 11.108], [6.339, 5.727, 5.796], [6.504, 0.295, 8.671], [5.01, 0.828, 9.18], [10.062, 0.73, 11.298], [2.498, 0.951, 5.781], [7.126, 8.416, 7.878], [6.422, 2.822, 6.334], [9.533, 4.225, 5.572], [8.708, 0.573, 16.257], [5.508, 7.269, 9.662], [9.093, 0.022, 18.653], [4.198, 10.36, 10.295], [5.906, 7.376, 8.108], [2.133, 9.92, 18.865], [9.449, 6.796, 16.457], [4.293, 3.223, 19.25], [9.281, 6.797, 23.119], [9.343, 8.466, 19.275], [2.278, 8.052, 21.535], [4.253, 9.717, 19.869], [2.281, 0.077, 21.73], [4.03, 9.464, 22.018], [5.78, 8.052, 21.537], [7.289, 9.998, 17.49], [0.533, 5.648, 23.543], [4.03, 2.841, 23.49], [9.28, 5.325, 21.733], [0.53, 8.087, 23.492], [5.779, 2.801, 21.533], [7.526, 2.84, 23.489], [7.53, 8.09, 23.494], [4.032, 0.401, 23.543], [2.602, 1.264, 19.484], [2.488, 5.132, 18.409], [8.454, 0.505, 11.614], [4.03, 4.212, 22.018], [0.53, 9.462, 22.021], [2.312, 8.265, 15.623], [1.82, 2.866, 17.414], [0.531, 2.839, 23.488], [7.529, 0.4, 23.548], [2.281, 2.802, 21.534], [7.385, 9.192, 19.756], [0.392, 3.849, 19.793], [4.031, 5.65, 23.546], [7.509, 6.689, 19.228], [9.279, 8.052, 21.537], [5.782, 0.076, 21.729], [2.046, 6.732, 17.17], [9.063, 5.205, 17.797], [5.779, 5.326, 21.73], [5.706, 8.654, 17.592], [7.53, 9.462, 22.023], [3.51, 0.265, 14.953], [2.282, 6.797, 23.117], [4.719, 1.139, 19.172], [0.543, 9.357, 19.93], [5.435, 0.053, 14.014], [9.279, 0.076, 21.734], [6.47, 1.244, 18.26], [5.781, 1.547, 23.117], [1.053, 1.397, 15.12], [9.28, 1.548, 23.118], [5.78, 6.797, 23.119], [7.529, 5.651, 23.543], [2.507, 3.45, 14.522], [5.766, 7.849, 19.448], [3.871, 6.017, 16.345], [0.531, 0.4, 23.544], [2.281, 1.549, 23.117], [4.87, 6.166, 19.168], [3.016, 8.342, 18.007], [4.128, 9.107, 16.273], [7.529, 4.213, 22.018], [6.104, 0.08, 15.9], [0.531, 4.213, 22.018], [7.746, 4.082, 19.848], [4.639, 3.229, 16.138], [3.786, 0.455, 17.467], [2.206, 3.223, 19.353], [2.283, 5.327, 21.727], [2.836, 2.001, 15.956], [4.026, 8.091, 23.489], [9.279, 2.802, 21.535], [4.55, 4.776, 17.852], [0.638, 5.593, 16.17], [1.389, 9.826, 14.251], [9.187, 2.781, 19.62], [10.7, 4.139, 17.553], [10.005, 7.762, 14.67], [0.436, 6.837, 12.4], [8.518, 8.361, 17.332], [2.53, 2.023, 11.15], [4.205, 4.852, 14.45], [6.628, 1.732, 13.926], [5.245, 2.166, 9.983], [4.402, 8.164, 11.326], [6.56, 4.558, 17.592], [6.154, 2.9, 11.997], [0.397, 3.086, 13.846], [0.259, 1.177, 12.629], [10.749, 7.426, 18.064], [7.075, 2.447, 16.012], [0.845, 0.106, 17.414]]}, "notes_on_the_results": {"known_limit": "Where our DFT code holds a lanthanide's 4f shell in the core, it uses pslibrary's PAW files with an added f projector. That projector was set by agreement with VASP, so a repeat in VASP isn't wholly independent. "}, "run_times": ["melt and quench of 2 cells with the learned potential PET-MAD, 64 runs (163 atoms): 2,687 to 6,973 s each on 4 vCPUs (AMD EPYC, Intel Xeon).", "r²SCAN relaxation in our DFT code, 128 runs (163 atoms): 160 to 1,145 s each on 16 vCPUs (AMD EPYC, Intel Xeon).", "HSE06 single point in our DFT code, 4 runs (163 atoms): 549 to 961 s each on 16 vCPUs (AMD EPYC, Intel Xeon)."]}